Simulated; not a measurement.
{"formula": "Ba2Au3Zn", "space_group": "Fmmm", "property": "electric field gradients and quadrupole couplings", "method": {"name": "r²SCAN", "program": "dft", "known_error": "These runs use's own PAW data, which differ from the ground state's."}, "notes": ["The gradients are for atoms at rest. Vzz is the tensor's principal value of largest size. A coupling is the size of eQVzz/h, for the isotope's tabulated quadrupole moment Q (Stone, IAEA, INDC(NDS)-0833, 2021). A site's number counts its element's sites in the structure's order.", "Spin–orbit coupling is left out, which can move the gradients at and beside Au. In our tests it moved some heavy elements' by next to nothing, and Bi's in Bi₂Se₃ by over half."], "caution": "Some of these results are doubtful; see the notes after them.", "structure": {"cell": {"a": 8.735, "b": 9.467, "c": 16.367}, "sites": [["Ba", "8f", 0.25, 0.25, 0.25], ["Ba", "8g", 0.2431, 0, 0], ["Au", "8i", 0, 0, 0.1742], ["Au", "16m", 0, 0.2374, 0.413], ["Zn", "8i", 0, 0, 0.3337]], "relaxed_in": "r²SCAN", "starting_structure": "a calculated one from the Open Quantum Materials Database"}, "values": {"sites": {"Ba1": {"Vzz_1e21_V_per_m2": -3.18, "asymmetry": 0.4, "isotope": "137Ba", "quadrupole_coupling_size_MHz": 18.2, "highest_NQR_line_MHz": 9.33}, "Ba2": {"Vzz_1e21_V_per_m2": -2.62, "asymmetry": 0.39, "isotope": "137Ba", "quadrupole_coupling_size_MHz": 14.9, "highest_NQR_line_MHz": 7.66}, "Au1": {"Vzz_1e21_V_per_m2": 24.1, "asymmetry": 0.18, "Vzz_axis": "along a", "isotope": "197Au", "quadrupole_coupling_size_MHz": 319, "highest_NQR_line_MHz": 160}, "Au2": {"Vzz_1e21_V_per_m2": 25.7, "asymmetry": 0.14, "Vzz_axis": "along a", "isotope": "197Au", "quadrupole_coupling_size_MHz": 340, "highest_NQR_line_MHz": 171}, "Zn": {"Vzz_1e21_V_per_m2": 7.98, "asymmetry": 0.07, "isotope": "67Zn", "quadrupole_coupling_size_MHz": 23.5, "highest_NQR_line_MHz": 7.05}}}, "ground_state": {"method": "r²SCAN", "program": "dft", "energy_above_hull_meV_per_atom": 0, "magnetic_order": "none"}, "notes_on_the_results": {"notes": ["By Löwdin's projections in the DFT code, Au1's d orbitals hold 9.74 electrons, and dxy + dx²−y² − (dxz + dyz)/2 − dz² is −0.01, with z along the axis of Vzz; Au2's d orbitals hold 9.75 electrons, and dxy + dx²−y² − (dxz + dyz)/2 − dz² is −0.01, with z along the axis of Vzz. These counts move charge from anions to cations, so they compare only between sites with like neighbours, and to about 0.03 electron. A positive imbalance makes Vzz more positive, but uneven p orbitals, which aren't counted, often outweigh it.", "The gradient at Au1 and Au2 is less sure than the known error says. Those of linear gold(I) were 11 to 38% too small, and those of square-planar gold(III) up to 1.9 mm/s off, most of all where the measured one is near zero.", "At Ba1, Ba2 and Zn, a coarser mesh of k-points may change the gradient by up to a quarter, or by 0.04 × 10²¹ V/m² where it is small."]}, "run_times": {"this_property": ["r²SCAN single point with electric field gradients (12 atoms, 600 k-points): 4.6 min on 4 vCPUs (Intel Xeon).", "r²SCAN single point with electric field gradients on a coarser k-mesh as a check (12 atoms, 252 k-points): 53 s on 4 vCPUs (Intel Xeon).", "r²SCAN single point (12 atoms, 252 k-points): 20 s on 16 vCPUs (AMD EPYC).", "Together these used 27 vCPU-minutes."]}}